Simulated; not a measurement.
{"formula": "TeSe2", "space_group": "R-3m", "property": "Seebeck coefficient against doping and temperature", "of": {"carriers": "holes"}, "method": {"name": "Boltzmann equation at a constant relaxation time, on HSE06's bands with spin–orbit coupling, as our own script fitted them to its levels and r²SCAN's", "program": "The DFT code and BoltzTraP2 26.3.1", "known_error": "In our tests on five undoped semimetals at 300 K, it had the wrong sign in two, and missed the measured coefficients by 8 to 79 μV/K, while it gave another, Fe₂VAl, a false gap of about 1 eV. In later tests with the DFT code on ScAs and WSi₂, whose bands overlap by over 1 eV, it had the right signs, and missed their small coefficients by up to 7 μV/K. In our tests on 16 doped crystals with gaps under 1 eV in r²SCAN, it missed 66 measured coefficients by 20 μV/K in the median, and nine in ten by under 70."}, "notes": ["The undoped values hang on the gap, and the coefficient above all on the assumption that electrons and holes have the same relaxation time. At 300 K they hold only for a perfect crystal, since a real one's defects can outnumber so few carriers.", "Each mass is that of one parabolic band with as many holes and the same conductivity or Seebeck coefficient. Those are of the holes alone, and count the undoped crystal's own among them.", "The values without an axis are for grains of all orientations side by side.", "While one sign of carrier conducts, the coefficient depends on how the relaxation time changes with energy, and not on its length. The second set of values has scattering in proportion to the density of states, which in doped crystals missed measurements by more, nearly always falling short, and sometimes had the wrong sign.", "Doping only moves the Fermi level in the static crystal's bands, which is crude at 10²¹ per cm³. Phonon drag and polarons are left out, and whether the crystal can be so doped or so heated isn't calculated.", "The remaining notes are on the crystal's structure and ground state.", "The ground state's two gaps alone don't show whether spin–orbit coupling has inverted the bands.", "With spin–orbit coupling a gap in r²SCAN+rVV10 is usually too narrow, unless the bands are inverted, so it needn't be nearer the real one than the gap without."], "caution": "Some of these results are doubtful; see the notes after them.", "structure": {"cell": {"a": 3.937, "c": 18.792}, "sites": [["Te", "3a", 0, 0, 0], ["Se", "6c", 0, 0, 0.2448]], "relaxed_in": "r²SCAN+rVV10", "starting_structure": "a calculated one from the Alexandria database"}, "values": {"net_doping_per_cm3": [1e+18, 1e+19, 1e+20, 1e+21], "seebeck_coefficient_microvolt_per_K": {"300 K": [568, 392, 231, 110], "600 K": [-22, 394, 344, 167], "900 K": [-22, 92, 359, 197]}, "seebeck_coefficient_with_scattering_by_density_of_states_microvolt_per_K": {"300 K": [-37, 262, 104, 62], "600 K": [-191, -263, 96, 120], "900 K": [-114, -139, -173, 135]}, "seebeck_coefficient_by_axis_microvolt_per_K": {"a": {"300 K": [626, 458, 270, 113], "600 K": [-50, 390, 358, 169], "900 K": [-46, 64, 360, 199]}, "c": {"300 K": [513, 328, 173, 101], "600 K": [66, 404, 311, 159], "900 K": [71, 186, 354, 193]}}, "conductivity_over_relaxation_time_1e18_per_ohm_m_s": {"300 K": [0.047, 0.47, 4.6, 48], "600 K": [0.44, 0.57, 4.7, 46], "900 K": [1.9, 1.7, 4.7, 44]}, "conductivity_over_relaxation_time_by_axis_1e18_per_ohm_m_s": {"a": {"300 K": [0.035, 0.35, 4.2, 53], "600 K": [0.5, 0.6, 4.8, 51], "900 K": [2.2, 2.0, 5.1, 49]}, "c": {"300 K": [0.073, 0.7, 5.6, 37], "600 K": [0.31, 0.52, 4.3, 36], "900 K": [1.1, 1.1, 3.9, 35]}}, "undoped_seebeck_coefficient_microvolt_per_K": {"300 K": -258, "600 K": -83, "900 K": -34}, "undoped_seebeck_coefficient_with_scattering_by_density_of_states_microvolt_per_K": {"300 K": -383, "600 K": -174, "900 K": -111}, "undoped_seebeck_coefficient_by_axis_microvolt_per_K": {"a": {"300 K": -318, "600 K": -106, "900 K": -56}, "c": {"300 K": -108, "600 K": -5, "900 K": 58}}, "undoped_conductivity_over_relaxation_time_1e18_per_ohm_m_s": {"300 K": 0.015, "600 K": 0.49, "900 K": 1.9}, "undoped_conductivity_over_relaxation_time_by_axis_1e18_per_ohm_m_s": {"a": {"300 K": 0.016, "600 K": 0.57, "900 K": 2.3}, "c": {"300 K": 0.013, "600 K": 0.33, "900 K": 1.1}}, "undoped_carriers_of_each_sign_per_cm3": {"300 K": 4.8e+16, "600 K": 1.9e+18, "900 K": 9.3e+18}, "fermi_level_below_the_valence_band_top_eV": {"300 K": [-0.09, -0.03, 0.04, 0.15], "600 K": [-0.22, -0.15, -0.03, 0.12], "900 K": [-0.3, -0.26, -0.12, 0.09]}, "conductivity_mass_in_electron_masses": {"300 K": [0.6, 0.61, 0.61, 0.59], "600 K": [0.61, 0.61, 0.61, 0.61], "900 K": [0.63, 0.63, 0.63, 0.64]}, "seebeck_mass_in_electron_masses": {"300 K": [2.0, 2.1, 2.7, 4.0], "600 K": [3.3, 3.3, 3.4, 3.6], "900 K": [3.2, 3.2, 3.2, 3.1]}, "highest_power_factor_over_relaxation_time_1e10_W_per_m_K2_s": {"300 K": 58, "600 K": 130, "900 K": 170}, "doping_at_that_power_factor_per_cm3": {"300 K": 1e+21, "600 K": 1e+21, "900 K": 1e+21}, "seebeck_coefficient_at_that_power_factor_microvolt_per_K": {"300 K": 110, "600 K": 167, "900 K": 197}, "gap_of_these_bands_eV": 0.24}, "ground_state": {"method": "r²SCAN+rVV10", "program": "dft", "energy_above_hull_meV_per_atom": 19, "magnetic_order": "none"}, "notes_on_the_results": {"notes": ["The bands are r²SCAN's, corrected by a fit to HSE06's own levels at 59 k-points. Near the edges the fit misses a point that is left out of it by about 2 meV, on average.", "The bands have a gap of 0.24 eV, against a gap of 0.12 eV in r²SCAN with spin–orbit coupling.", "Within 0.3 eV of their top, the valence bands have maxima at the zone-boundary point k = (0, 0, 1.5) (one valley) and at a point near k = (0.17, 0.17, 0) (6 valleys, 0.07 eV lower). Here k is in the reciprocal axes of the conventional cell. Valleys with a barrier of under 15 meV between them count as one. Where two bands cross, the interpolation can make the crossing look like a valley.", "The sums count the calculated bands' states within 1.2 eV of the band edges, with BoltzTraP2's limit on the Fermi function's argument (fd._FD_XMAX) set to 60. For the second set, our script finds the mean squared velocity at each energy in bins of 0.005 meV, on up to eight randomly shifted k-meshes.", "BoltzTraP2 interpolated the bands from 503 k-points that symmetry leaves distinct, and misses further points near the edges by about 1 meV. As a check, the sums were repeated with those further points in the interpolation, and on a coarser mesh of the interpolated bands, each time with other random shifts. That changes the given tables of Seebeck coefficients and conductivities by 2% or less, with a coefficient's size taken as at least 86 μV/K and at most 500.", "The undoped crystal's own electrons and holes change the coefficient by 10 μV/K or more up to 10¹⁸ per cm³ at 300 K, up to 10¹⁹ at 600 K and up to 10²⁰ at 900 K, and the second set's often at heavier doping and lower temperature too. Those values, of which some even have their sign reversed, hang on the gap, and on giving electrons and holes the same relaxation time.", "The highest power factor is sought among the dopings of 10¹⁷ to 10²¹ per cm³ that give the coefficient the carriers' own sign, and leave the Fermi level within 0.5 eV of the gap. At 300, 600 and 900 K it is still rising at one of those limits.", "The remaining notes are on the crystal's structure and ground state.", "The crystal lies 19 meV per atom above another structure of this formula, one from the Materials Project in space group C2, whose strongest bonds, judged by their lengths, form chains.", "In r²SCAN+rVV10, a gap as narrow as this crystal's is often half the real one, or less."]}, "run_times": {"this_property": ["r²SCAN single point, 2 runs (3 atoms): 6 s (108 k-points) and 6 s (500 k-points) on 4 vCPUs (AMD EPYC).", "r²SCAN single point with band energies, 4 runs (3 atoms, 256 k-points): from 5 s (bands at 15 k-points) to 9 s (bands at 156 k-points) on 4 vCPUs (AMD EPYC), summing to 25 s.", "r²SCAN+SOC single point with band energies, 5 runs (3 atoms, 256 k-points): from 9 s (bands at 12 k-points) to 13 s (bands at 21 k-points) on 4 vCPUs (AMD EPYC), summing to 56 s.", "r²SCAN+SOC single point with band energies, 3 runs (3 atoms, 256 k-points): from 7 s (bands at 133 k-points) to 15 s (bands at 212 k-points) on 16 vCPUs (AMD EPYC), summing to 31 s.", "Gaussian-process model of a hybrid's correction to the bands, 3 runs: 1 s each on 4 vCPUs (AMD EPYC), summing to 3 s.", "HSE06+SOC single point with band energies, 2 runs (3 atoms, 108 k-points, light settings): 45 s (bands at 19 k-points) and 50 s (bands at 24 k-points) on 16 vCPUs (AMD EPYC).", "BoltzTraP2, band interpolation and Boltzmann transport, 3 runs (3 atoms, 4 bands): from 42 s (539 irreducible k-points) to 50 s (503 irreducible k-points) on 4 vCPUs (AMD EPYC), summing to 2.2 min.", "BoltzTraP2, band interpolation and search for valleys (3 atoms, 4 bands, 503 irreducible k-points): 21 s on 4 vCPUs (AMD EPYC).", "Together these used 50 vCPU-minutes."]}}